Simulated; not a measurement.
{"formula": "Na2SrNpCl8", "space_group": "P2/m", "property": "effective masses", "method": {"name": "r²SCAN+rVV10 without spin–orbit coupling or phonons, as the bare bands' conductivity masses, averaged over each edge's carriers at 300 K", "program": "The DFT code and BoltzTraP2 26.3.1"}, "notes": ["A carrier's mass is the harmonic mean over directions.", "The distance to the next band is the least at one k-point, among the states within 0.1 eV of the edge.", "A density-of-states mass is that of one band with both spins which would hold as many carriers.", "The moments are held in their order, which a real crystal may have lost at 300 K. Another order, even of nearly the same energy, can halve or double a heavy mass.", "Values are capped at 50 mₑ. A heavier mass is only rough, and the interpolation's noise can make it far too light.", "In reality an actinide's 5f bands are much changed by spin–orbit coupling and by correlation, which are left out, so the figures for any edge that is made of them are only a rough guide.", "Coordinates of k are in the reciprocal axes of the conventional cell.", "The remaining notes are on the crystal's structure and ground state.", "A partly filled 5f shell has several states in r²SCAN, and a calculation can end in one that is up to 0.1 eV per atom above the lowest, with another gap and another ranking of the magnetic orders.", "The ground state's moments on neptunium are the spins alone, without the orbital moments that spin–orbit coupling brings. The real moments on neptunium, and their order, may be quite different, or they may vanish.", "r²SCAN puts the filled 5f levels of neptunium too high and the empty ones too low, so the real gap may be much wider than r²SCAN's, as it was by 1.5 to 2 eV in our tests of three dioxides.", "With spin–orbit coupling a gap in r²SCAN+rVV10 is usually too narrow, so it needn't be nearer the real one than the gap without.", "r²SCAN+rVV10 can choose the wrong magnetic order, or give one to a crystal that really has none."], "caution": "Some of these results are doubtful; see the notes after them.", "structure": {"cell": {"a": 6.24, "b": 8.529, "c": 6.443, "beta": 91.35}, "sites": [["Na", "2i", 0, 0.2394, 0], ["Sr", "1g", 0.5, 0, 0.5], ["Np", "1h", 0.5, 0.5, 0.5], ["Cl", "2m", 0.2319, 0, 0.1535], ["Cl", "2n", 0.2483, 0.5, 0.1726], ["Cl", "4o", 0.2649, 0.2762, 0.6558]], "relaxed_in": "r²SCAN+rVV10", "starting_structure": "a calculated one from the Alexandria database"}, "values": {"electron_mass_mₑ": 18, "electron_masses_by_direction_mₑ": {"along [101]": 11, "along b": 13, "at 2° from [10−1]": "over 50"}, "electron_density_of_states_mass_mₑ": 13, "effective_density_of_conduction_states_at_300_K_per_cm3": 1.2e+21, "conduction_bottom_at": "zone-boundary point k = (0, 0.5, 0)", "distance_to_the_next_conduction_band_of_its_spin_eV": 0.0, "distance_to_the_conduction_bottom_of_the_other_spin_eV": 0.52, "hole_mass_mₑ": 7.6, "hole_masses_by_direction_mₑ": {"at 11° from [101]": 3.2, "at 9° from [10−1]": 18, "along b": 39}, "hole_density_of_states_mass_mₑ": 11, "effective_density_of_valence_states_at_300_K_per_cm3": 9.2e+20, "valence_top_at": "near k = (0.14, 0.5, −0.17)", "distance_to_the_next_valence_band_of_its_spin_eV": 0.0, "distance_to_the_valence_top_of_the_other_spin_eV": 0.02}, "ground_state": {"method": "r²SCAN+rVV10", "program": "dft", "energy_above_hull_meV_per_atom": 57, "magnetic_order": "ferromagnetic", "kind_of_order_is_decided_in_this_method": false}, "notes_on_the_results": {"notes": ["Electrons, whose edge lies at the zone-boundary point k = (0, 0.5, 0): 11.4 mₑ along [101], 13.2 along b and 140 at 2° from [10−1], with a harmonic mean of 17.5. Their density-of-states mass, that of one band with both spins which would hold as many carriers as all their valleys do, is 13.4 mₑ. At the edge's own wavevector, the next band of its spin lies 0.14 eV higher. Among the states within 0.1 eV of the edge, that vertical distance falls to zero. The other spin's edge lies about 0.52 eV higher.", "HSE06 puts the valence top at zone-boundary point k = (0, 0.5, 0), so the holes' masses may differ from these.", "The gap of these bands, 1.77 eV, is well under HSE06's, 2.97, so their edges may be other states than the real ones, or have other shapes.", "The remaining notes are on the crystal's structure and ground state.", "The magnetic order is undecided, since the lowest states are too close to rank with confidence."], "on_the_method": {"known_error": "We have no test on magnets or on bands as narrow as its electrons' and holes', whose masses depend strongly on the functional, and whose real carriers often hop as small polarons."}}, "run_times": {"this_property": ["r²SCAN+rVV10 single point with band energies, 7 runs (12 atoms, 120 k-points, spin-polarised): from 29 s (bands at 1 k-point) to 2.4 min (bands at 320 k-points) on 16 vCPUs, summing to 8.8 min.", "BoltzTraP2, band interpolation and Boltzmann transport (12 atoms, 11 bands, 623 irreducible k-points): 22 s on 4 vCPUs (AMD EPYC).", "Together these used 2.4 vCPU-hours."]}}